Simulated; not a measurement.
{"formula": "Ta2Tc", "space_group": "I4/mmm", "property": "Bader charges", "method": {"name": "r²SCAN, with Bader's analysis of the density", "program": "our DFT code", "known_error": "In our tests on over 100 crystals, our DFT code's and VASP's mean charges of an element differed by 0.01 e in the median, and by about 0.3 e at most, in perchlorates, where our DFT code's match a calculation with all the electrons."}, "notes": ["A Bader charge is not an oxidation state: in a salt it's usually smaller, and in an alloy it also counts how the atoms share the space.", "Our own script averages the atoms' charges, and gives any maximum of the density on a bond between two like atoms of a non-metal or metalloid to those atoms.", "Electrons between the atoms, as in an electride, count as an atom's unless the density has a maximum there.", "The values leave out spin–orbit coupling."], "values": {"mean_charges_e": {"Ta": 0.53, "Tc": -1.06}, "mean_basin_volumes_Å3": {"Ta": 15.7, "Tc": 18.4}}, "structure": {"cell": {"a": 3.184, "c": 9.836}, "sites": [["Ta", "4e", 0, 0, 0.3406], ["Tc", "2a", 0, 0, 0]], "relaxed_in": "r²SCAN", "starting_structure": "a calculated one from the Alexandria database"}, "ground_state": {"method": "r²SCAN", "program": "our DFT code", "energy_above_hull_meV_per_atom": 0, "magnetic_order": "none"}, "run_times": {"this_property": ["Our DFT code, r²SCAN single point with Bader charges (3 atoms, 4,608 k-points): 23 s on 4 vCPUs (Intel Xeon)."]}}